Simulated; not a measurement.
{"formula": "InSbS", "space_group": "C2/m", "property": "lattice thermal conductivity", "of": {"temperature_K": 300}, "method": {"name": "the phonons' Boltzmann equation with three-phonon, four-phonon and isotope scattering, and wave-like tunnelling between branches, on forces from r²SCAN+rVV10", "program": "The DFT code, phono3py 4.13 and FourPhonon 1.3, with our own scripts for the force constants", "known_error": "In our test of r²SCAN+rVV10 near 300 K on 14 crystals of layers or chains, and none of molecules, it was typically a factor of 1.4 from the measured value, and mostly too high."}, "notes": ["The crystal is taken as perfectly ordered, and any mixing of its elements on one kind of site, as in a solid solution, would usually lower the conductivity, and greatly if their masses differ widely.", "The conductivity is a mean over directions, for the perfect lattice as it is at 0 K, whether or not that survives to this temperature.", "The force constants were fitted to the forces in 244 randomly displaced supercells, with Born charges found by perturbation theory with r²SCAN.", "Across weak bonds the value is the least sure: in three layered crystals, other random supercells moved it by 11 to 24%, and the ratio of the best direction to the worst by up to 37%.", "The strongest bonds set the cubic forces' share, which says little of a loosely held atom.", "The carriers' medians are weighted by the heat that each mode carries, and that of the free path needn't be the product of the other two. These medians follow whichever modes still carry the heat, so more scattering can raise them.", "The carriers' speed along a direction is only its part that way, and the figures that name no direction are of the mean.", "Branches are counted from the lowest at each wavevector.", "The phonons' mesh has 2,394 wavevectors, and a listed mode's share of the heat is that of all its equivalent wavevectors together. The modes nearest Γ also stand for the longer waves that the mesh misses, so their shares, and those of the lowest frequencies, depend on the mesh.", "Tunnelling between branches is in the conductivity, and is left out of the shares of the heat and of the medians.", "The grains' walls are taken to scatter every phonon. The values by axis within one grain have the bulk crystal's tunnelling.", "Wavevectors q are in the reciprocal axes of the conventional cell.", "The values leave out spin–orbit coupling.", "The remaining notes are on the crystal's structure and ground state.", "Without spin–orbit coupling, a narrow gap in r²SCAN+rVV10 of a compound of Sb, Te, Hg or Tl can be too wide as well as too narrow."], "caution": "The crystal's structure or ground state is in some doubt; see the notes after the results.", "structure": {"cell": {"a": 12.235, "b": 3.984, "c": 7.87, "beta": 112.81}, "sites": [["In", "4i", 0.176, 0, 0.1063], ["Sb", "4i", 0.1584, 0, 0.448], ["S", "4i", 0.3891, 0, 0.1122]], "relaxed_in": "r²SCAN+rVV10", "starting_structure": "a calculated one from the Alexandria database"}, "values": {"conductivity_W_per_m_K": 4.6, "conductivity_by_axis_W_per_m_K": {"a": 1.7, "b": 9.8, "c": 2.8}, "principal_conductivities_W_per_m_K": [1.3, 2.8, 9.8], "isotopically_pure_conductivity_W_per_m_K": 4.6, "conductivity_in_100_nm_grains_W_per_m_K": 3.0, "conductivity_by_axis_within_one_100_nm_grain_W_per_m_K": {"a": 1.1, "b": 6.2, "c": 1.7}, "frequency_below_which_heat_is_carried_in_100_nm_grains_cm-1": {"50%": 44, "90%": 95}, "percent_of_heat_by_the_lowest_three_branches_in_100_nm_grains": 64, "lattice_thermal_diffusivity_mm2_per_s": 3.5, "isochoric_heat_capacity_MJ_per_m3_K": 1.33, "heat_carriers": {"median_free_path_nm": 39, "median_speed_km_per_s": 1.5, "median_lifetime_ps": 25, "percent_of_heat_capacity_that_carries_half_the_heat": 2.9}, "heat_carriers_along_the_best_direction": {"median_speed_km_per_s": 1.4, "median_lifetime_ps": 24, "percent_of_heat_capacity_that_carries_half_the_heat": 2.4}, "heat_carriers_along_the_worst_direction": {"median_speed_km_per_s": 0.78, "median_lifetime_ps": 27, "percent_of_heat_capacity_that_carries_half_the_heat": 0.82}, "frequency_below_which_heat_is_carried_cm-1": {"50%": 35, "90%": 78}, "percent_of_heat_by_frequency_cm-1": {"0 to 20": 23, "20 to 40": 34, "40 to 60": 25, "60 to 80": 8, "80 to 100": 5, "100 to 120": 2, "over 120": 3}, "percent_of_heat_by_branch": {"1": 19, "2": 28, "3": 26, "4": 8, "5": 7, "6": 3, "7 to 18": 10}, "modes_that_carry_the_most_heat": [{"branch": 3, "at": "q = (0, 1/19, 0)", "equivalent_wavevectors": 2, "frequency_cm-1": 16, "speed_km_per_s": 3.6, "lifetime_ps": 190, "percent_of_heat": 2.2}, {"branch": 3, "at": "q = (1/7, 1/19, −1/9)", "equivalent_wavevectors": 4, "frequency_cm-1": 19, "speed_km_per_s": 3.2, "lifetime_ps": 130, "percent_of_heat": 2.1}, {"branch": 3, "at": "q = (1/7, 1/19, 0)", "equivalent_wavevectors": 4, "frequency_cm-1": 18, "speed_km_per_s": 3.4, "lifetime_ps": 78, "percent_of_heat": 1.3}, {"branch": 2, "at": "q = (0, 1/19, 1/9)", "equivalent_wavevectors": 4, "frequency_cm-1": 12, "speed_km_per_s": 1.8, "lifetime_ps": 240, "percent_of_heat": 1.2}, {"branch": 3, "at": "q = (0, 1/19, 1/9)", "equivalent_wavevectors": 4, "frequency_cm-1": 21, "speed_km_per_s": 3.3, "lifetime_ps": 62, "percent_of_heat": 1.1}, {"branch": 1, "at": "q = (1/7, 1/19, 0)", "equivalent_wavevectors": 4, "frequency_cm-1": 10, "speed_km_per_s": 1.9, "lifetime_ps": 210, "percent_of_heat": 1.1}, {"branch": 3, "at": "q = (0, 0, 1/9)", "equivalent_wavevectors": 2, "frequency_cm-1": 11, "speed_km_per_s": 2.3, "lifetime_ps": 200, "percent_of_heat": 1.0}, {"branch": 2, "at": "q = (0, 1/19, 0)", "equivalent_wavevectors": 2, "frequency_cm-1": 9, "speed_km_per_s": 2.0, "lifetime_ps": 260, "percent_of_heat": 0.9}], "heat_capacity_weighted_anharmonic_linewidth_percent_of_frequency": 1.3, "cubic_forces_at_classical_thermal_displacements_percent_of_harmonic": 19, "four_phonon_percent_of_heat_carrying_phonons_scattering": 11, "tunnelling_percent_of_conductivity": 1}, "ground_state": {"method": "r²SCAN+rVV10", "program": "dft", "energy_above_hull_meV_per_atom": 57, "magnetic_order": "none"}, "notes_on_the_results": {"notes": ["The direction of the lowest principal value lies 8° from the normal to b and c.", "The conductivity would be 15% higher without four-phonon scattering, and 12% lower in the relaxation-time approximation.", "Our own correction for the longest sound waves, which phono3py's mesh samples poorly, gives 7% of the conductivity.", "By the fitted force constants, the lowest optical mode at Γ is 49 cm⁻¹, moving the atoms mostly along b, with 55% of its kinetic energy on Sb and 38% on In; and the lowest mode of the waves that double the cell, at the zone-boundary point q = (1, 0, 0), is 19 cm⁻¹, moving the atoms mostly along c, with 46% of its kinetic energy on Sb, 43% on In and 11% on S. Under 40 cm⁻¹ the fit can be off by tens of cm⁻¹, and can hide a weak instability.", "A separate calculation of its harmonic spectrum, by frozen waves, found no imaginary mode at its own wavevectors.", "The remaining notes are on the crystal's structure and ground state.", "The crystal lies 57 meV per atom above another structure of this formula, one from our own calculations in space group Pnma."]}, "run_times": {"this_property": ["Drawing of randomly displaced supercells: 1 s on 4 vCPUs (AMD EPYC).", "r²SCAN+rVV10 single point, 30 runs: from 5 s (24 atoms, 12 k-points) to 19 s (18 atoms, 3×3×3 k-mesh) on 16 vCPUs, summing to 4.1 min.", "r²SCAN+rVV10 single point, 218 runs: from 5 s (18 atoms, 2×2×2 k-mesh) to 74 s (30 atoms, 12 k-points) on 4 vCPUs, summing to 64 min.", "r²SCAN DFPT permittivity and Born charges with their ground state (6 atoms, 108 k-points, further k-points of its own for the field's response): 33 s on 16 vCPUs (AMD EPYC).", "phono3py and FourPhonon, phonon Boltzmann transport with three-phonon scattering and randomly sampled four-phonon processes, after a fit of force constants to given forces (6 atoms, 2,394 three-phonon q-points): 6.5 min on 16 vCPUs (AMD EPYC).", "Together these used 7.2 vCPU-hours."]}}